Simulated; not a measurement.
{"formula": "SrLaAu3", "space_group": "Cmcm", "property": "plasma frequency and Fermi velocity", "method": {"name": "r²SCAN", "program": "The DFT code and BoltzTraP2 26.3.1", "known_error": "In our tests on 28 metals, its plasma frequencies missed the measured ones by 13% in the median and were mostly too high, most of all in the magnets Fe and FeSn, at 1.7 and 2.6 times the measured."}, "notes": ["BoltzTraP2 interpolated the bands from 162 irreducible k-points. The sums over the Fermi surface are at 300 K, without spin–orbit coupling. The plasma frequency is Drude's, unscreened. All electrons are taken to have one mean free path λ, which isn't calculated. Correlations that make electrons heavier are left out."], "structure": {"cell": {"a": 4.049, "b": 28.891, "c": 4.596}, "sites": [["Sr", "4c", 0, 0.0706, 0.25], ["La", "4c", 0, 0.7986, 0.25], ["Au", "4c", 0, 0.3793, 0.25], ["Au", "4c", 0, 0.474, 0.25], ["Au", "4c", 0, 0.6856, 0.25]], "relaxed_in": "r²SCAN", "starting_structure": "a calculated one from the Alexandria database"}, "values": {"plasma_frequency_eV": 3.5, "rms_fermi_velocity_1e5_m_per_s": 5.07, "resistivity_times_mean_free_path_1e-16_ohm_m2": 22.4, "lowest_plasma_frequency_eV": 2.2, "highest_plasma_frequency_eV": 4.4, "resistivity_times_mean_free_path_along_best_axis_1e-16_ohm_m2": 15.2, "resistivity_times_mean_free_path_along_worst_axis_1e-16_ohm_m2": 49.6}, "ground_state": {"method": "r²SCAN", "program": "dft", "energy_above_hull_meV_per_atom": 13, "magnetic_order": "none"}, "notes_on_the_results": {"notes": ["The plasma frequency is 4.40 eV along c, 3.53 along a and 2.20 along b, with a root mean square of 3.50. On their own k-mesh, these sums have 0.49 states per eV and atom at the Fermi level.", "The resistivity times λ is 15.2 × 10⁻¹⁶ Ω m² along c, 20.9 along a and 49.6 along b, with a harmonic mean of 22.4."]}, "run_times": {"this_property": ["r²SCAN single point with band energies, 3 runs (10 atoms, 200 k-points): from 15 s (bands at 81 k-points) to 40 s (bands at 320 k-points) on 16 vCPUs (AMD EPYC), summing to 77 s.", "BoltzTraP2, band interpolation and Boltzmann transport, 2 runs (10 atoms, 7 bands): 3 s (81 irreducible k-points) and 3 s (162 irreducible k-points) on 4 vCPUs (Intel Xeon).", "Together these used 21 vCPU-minutes."]}}